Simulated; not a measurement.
{"formula": "Cd3BeTe4", "space_group": "P-43m", "property": "point defect", "of": {"defect": "N on Te's site"}, "method": {"name": "r²SCAN+rVV10 supercell at one k-point, searched from several starting structures in PBEsol, corrected for its size, and set against HSE06's band edges", "program": "VASP 6.6.1, with our DFT code for the band edges and the permittivity, and pydefect 0.10.1 for the correction", "known_error": "Twenty-four acceptors' levels were 0.26 eV from measured ones on average, and mostly too deep; formation energies were 0.5 eV off for Schottky and Frenkel pairs, nearly all in halides, and a like calculation of neutral oxygen vacancies was 0.8 eV off."}, "notes": ["Charges from +3 to −1 were calculated, in a supercell of 48 atoms whose images lie 10.9 Å apart. There, at one mean-value k-point, away from Γ, VASP relaxed 15 defect structures with PBEsol, and then, with r²SCAN+rVV10, the best at each charge that the defect held. A relaxation stops, often at its first step in the second functional, once it is predicted to gain under 4 meV more in the first or 8 meV in the second, and that gain is counted. One that runs out of steps may have up to 50 meV left. The size correction (after Kumagai and Oba) uses a static permittivity of 10.2.", "N₂ is taken as no richer than at 1000 K and 1 bar, and all else is at 0 K.", "Only the nearest neighbours are listed, so longer bonds may be left out.", "The remaining notes are on the crystal's structure and ground state.", "The gap in r²SCAN+rVV10 is typically 20 to 30% too narrow, by our tests.", "With spin–orbit coupling a gap in r²SCAN+rVV10 is usually too narrow, so it needn't be nearer the real one than the gap without."], "caution": "Some of these results are doubtful; see the notes after them.", "values": {"host_band_gap_eV": 2.1, "stable_charges": [0, -1], "transition_levels": [{"charges": "0/-1", "above_valence_band_eV": 0.13, "below_conduction_band_eV": 1.97, "kind": "shallow acceptor"}], "formation_energy_with_fermi_level_at_valence_band_top_eV": {"+1": 4.97, "0": 4.42, "-1": 4.54}, "formation_energy_with_fermi_level_in_mid_gap_eV": 3.5, "growth_for_these_energies": {"favours_the_defect": "most", "chemical_potentials_from_elements_at_0_K_eV": {"N": -1.77, "Te": 0.0}, "in_equilibrium_with": ["the phases into which the crystal would decompose, in its place", "elemental Te", "solid BeTe from the Materials Project", "solid Be₃N₂ from the Materials Project"]}}, "structure": {"cell": {"a": 6.294}, "sites": [["Cd", "3c", 0, 0.5, 0.5], ["Be", "1a", 0, 0, 0], ["Te", "4e", 0.2278, 0.2278, 0.2278]], "relaxed_in": "r²SCAN+rVV10", "starting_structure": "a calculated one, made by putting other elements into a structure from the Materials Project or the Crystallography Open Database and relaxing it with the learned potential PET-OMat"}, "ground_state": {"method": "r²SCAN+rVV10", "program": "our DFT code", "energy_above_hull_meV_per_atom": 30, "magnetic_order": "none"}, "notes_on_the_results": {"notes": ["Aligned by the mean electrostatic potential, HSE06's valence-band top lies 0.23 eV below r²SCAN+rVV10's, and its conduction-band bottom 0.16 eV above r²SCAN+rVV10's, whose gap is 1.71 eV with the supercell's settings. These values leave out spin–orbit coupling, which narrows the ground state's gap by 0.26 eV. Unless it is said below, a deep level stays put while those edges move, so its depth changes by that edge's shift.", "The level (0/−1) is shallow: no deeper state of its hole was found by a search that began in PBEsol, and a hydrogen-like model with a calculated band mass of 0.97 free-electron masses binds it by roughly 0.13 eV. No positive state was found to be stable in the gap (though the crossing (+1/−1) lies only 0.21 eV inside the valence band).", "At a charge of −1, it has 1 Be at 1.61 Å and 3 Cd at 2.22 Å, where Te had 1 Be at 2.48 Å and 3 Cd at 2.82 Å, and one Be atom has moved 0.8 Å towards the defect's site.", "At a charge of +1 it or the atoms near it can rearrange, but the best such structure that was found misses being stable by 0.56 eV where it comes nearest: it has 1 Be at 1.63 Å and 2 Cd at 2.31 Å, where Te had 1 Be at 2.48 Å and 3 Cd at 2.82 Å (of which 1 Cd is now 4.64 Å away), and lies 1.3 Å off the site, and 3 Cd atoms have moved 0.6 to 0.8 Å off their sites.", "These energies put the crystal 30 meV per atom above its competing phases of other formulas, which is within the functional's error, so it is taken as level with them, which narrows the chemical potentials' range or fixes them.", "With the Fermi level at the valence-band top, the formation energy is 6.15 eV at a charge of +3 and 5.45 eV at +2. By these runs those charges are never stable, and in a larger cell the defect may not keep them."]}, "run_times": {"this_property": ["Our DFT code, r²SCAN single point, 2 runs (8 atoms): 6 s (54 k-points) and 12 s (256 k-points) on 4 vCPUs (AMD EPYC).", "Our DFT code, r²SCAN single point with band energies, 2 runs (8 atoms, 54 k-points): 6 s (bands at 8 k-points) and 7 s (bands at 19 k-points) on 4 vCPUs (AMD EPYC).", "Our DFT code, HSE06 single point with band energies (8 atoms, 54 k-points, bands at 2 k-points): 37 s on 16 vCPUs (AMD EPYC).", "Our DFT code, r²SCAN single point with band energies (8 atoms, 5×5×5 k-mesh, bands at 4 k-points): 9 s on 4 vCPUs (AMD EPYC).", "Our DFT code, r²SCAN DFPT Γ-point phonons, permittivity and Born charges with their ground state (8 atoms, 54 k-points, 6×6×6 k-mesh for the density and further k-points of its own for the field's response): 1.8 min on 4 vCPUs (AMD EPYC).", "pydefect, finite-size charge corrections, 17 runs: 2 to 4 s each on 4 vCPUs (AMD EPYC), summing to 46 s.", "Its runs, timed or not, include those on the perfect crystal, and any on an element, but not those behind its hull of competing phases."]}}